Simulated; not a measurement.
{"formula": "CaIrSi", "space_group": "P4/nmm", "property": "Bader charges", "method": {"name": "r²SCAN, with Bader's analysis of the density", "program": "our DFT code", "known_error": "In our tests on over 100 crystals, our DFT code's and VASP's mean charges of an element differed by 0.01 e in the median, and by about 0.3 e at most, in perchlorates, where our DFT code's match a calculation with all the electrons."}, "notes": ["A Bader charge is not an oxidation state: in a salt it's usually smaller, and in an alloy it also counts how the atoms share the space.", "Our own script averages the atoms' charges, and gives any maximum of the density on a bond between two like atoms of a non-metal or metalloid to those atoms.", "Electrons between the atoms, as in an electride, count as an atom's unless the density has a maximum there.", "The values leave out spin–orbit coupling."], "structure": {"origin_choice": 2, "cell": {"a": 4.11, "c": 6.986}, "sites": [["Ca", "2c", 0.25, 0.25, 0.3305], ["Ir", "2a", 0.75, 0.25, 0], ["Si", "2c", 0.25, 0.25, 0.8161]], "relaxed_in": "r²SCAN", "starting_structure": "a calculated one from the Alexandria database"}, "values": {"mean_charges_e": {"Ca": 1.33, "Ir": -1.53, "Si": 0.2}, "mean_basin_volumes_Å3": {"Ca": 14.9, "Ir": 22.3, "Si": 21.8}}, "ground_state": {"method": "r²SCAN", "program": "our DFT code", "energy_above_hull_meV_per_atom": 34, "magnetic_order": "none"}, "run_times": {"this_property": ["Our DFT code, r²SCAN single point with Bader charges (6 atoms, 720 k-points): 28 s on 4 vCPUs (AMD EPYC)."]}}